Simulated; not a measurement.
{"formula": "SrLa2Te4", "space_group": "I-42d", "property": "infrared spectrum", "method": {"name": "r²SCAN+rVV10, from the harmonic vibrations at Γ and the Born charges, with the response to a field in r²SCAN", "program": "dft", "known_error": "In our tests of r²SCAN on 200 measured infrared and Raman lines of 41 crystals, half of the frequencies were within 1.6% and nine in ten within 7%, soft ones worst, but no intensity was compared with a measurement."}, "notes": ["By symmetry, the optical modes are 4A1 + 5B1, seen in Raman spectra alone; 5B2 + 10E, seen in both Raman and infrared spectra; and 5A2, seen in neither.", "Only a few kinds of bond are examined in naming a mode's motion, so it may also stretch others.", "The lines are at their harmonic, transverse frequencies. Stability away from Γ wasn't calculated. Intensities are areas, averaged over directions and for a mole of the formula as it's written. A relative one has the largest as 100, and is null where symmetry forbids the line. Brackets give the direction of the field that is absorbed. Only the main shares of the kinetic energy are given.", "The values leave out spin–orbit coupling.", "The remaining notes are on the crystal's structure and ground state.", "The gap in r²SCAN+rVV10 is typically 20 to 30% too narrow, by our tests.", "With spin–orbit coupling a gap in r²SCAN+rVV10 is usually too narrow, so it needn't be nearer the real one than the gap without."], "values": {"infrared_active_lines": 15, "strongest_line_cm-1": 115, "its_intensity_km_per_mol": 444, "total_intensity_km_per_mol": 1640, "highest_polar_longitudinal_frequency_cm-1": 166, "lines": [{"frequency_cm-1": 65, "symmetry": "A2", "relative_intensity": null, "raman_active": false, "kinetic_energy": "Te 64%, La 36%"}, {"frequency_cm-1": 65, "symmetry": "E (⊥ c)", "relative_intensity": 0, "raman_active": true, "kinetic_energy": "Te 69%, Sr 16%"}, {"frequency_cm-1": 67, "symmetry": "A1", "relative_intensity": null, "raman_active": true, "kinetic_energy": "La 96%", "motion": "stretches La–Te"}, {"frequency_cm-1": 67, "symmetry": "E (⊥ c)", "relative_intensity": 1, "raman_active": true, "kinetic_energy": "Te 69%, La 22%"}, {"frequency_cm-1": 70, "symmetry": "B2 (∥ c)", "relative_intensity": 2, "raman_active": true, "kinetic_energy": "Te 59%, La 36%"}, {"frequency_cm-1": 74, "symmetry": "B1", "relative_intensity": null, "raman_active": true, "kinetic_energy": "Sr 55%, La 41%", "motion": "stretches Sr–Te and La–Te"}, {"frequency_cm-1": 76, "symmetry": "E (⊥ c)", "relative_intensity": 0, "raman_active": true, "kinetic_energy": "Te 73%"}, {"frequency_cm-1": 79, "symmetry": "A2", "relative_intensity": null, "raman_active": false, "kinetic_energy": "Te 68%, La 32%"}, {"frequency_cm-1": 83, "symmetry": "B2 (∥ c)", "relative_intensity": 6, "raman_active": true, "kinetic_energy": "Te 53%, Sr 30%, La 18%", "motion": "stretches Sr–Te and La–Te"}, {"frequency_cm-1": 83, "symmetry": "E (⊥ c)", "relative_intensity": 25, "raman_active": true, "kinetic_energy": "Te 50%, La 46%", "motion": "stretches La–Te"}, {"frequency_cm-1": 85, "symmetry": "B1", "relative_intensity": null, "raman_active": true, "kinetic_energy": "La 45%, Sr 28%, Te 26%"}, {"frequency_cm-1": 85, "symmetry": "A1", "relative_intensity": null, "raman_active": true, "kinetic_energy": "Te 100%"}, {"frequency_cm-1": 98, "symmetry": "A2", "relative_intensity": null, "raman_active": false, "kinetic_energy": "Te 66%, La 34%"}, {"frequency_cm-1": 100, "symmetry": "B2 (∥ c)", "relative_intensity": 30, "raman_active": true, "kinetic_energy": "Te 62%, Sr 37%", "motion": "stretches Sr–Te"}, {"frequency_cm-1": 104, "symmetry": "E (⊥ c)", "relative_intensity": 67, "raman_active": true, "kinetic_energy": "Te 54%, La 37%", "motion": "stretches La–Te"}, {"frequency_cm-1": 109, "symmetry": "E (⊥ c)", "relative_intensity": 8, "raman_active": true, "kinetic_energy": "Te 68%, La 28%"}, {"frequency_cm-1": 111, "symmetry": "B1", "relative_intensity": null, "raman_active": true, "kinetic_energy": "Te 98%"}, {"frequency_cm-1": 115, "symmetry": "B2 (∥ c)", "relative_intensity": 34, "raman_active": true, "kinetic_energy": "Te 48%, La 41%", "motion": "stretches La–Te"}, {"frequency_cm-1": 115, "symmetry": "E (⊥ c)", "relative_intensity": 100, "raman_active": true, "kinetic_energy": "Te 49%, La 32%, Sr 19%", "motion": "stretches La–Te"}, {"frequency_cm-1": 117, "symmetry": "A1", "relative_intensity": null, "raman_active": true, "kinetic_energy": "Te 98%"}, {"frequency_cm-1": 118, "symmetry": "B1", "relative_intensity": null, "raman_active": true, "kinetic_energy": "Te 76%", "motion": "stretches La–Te"}, {"frequency_cm-1": 119, "symmetry": "A2", "relative_intensity": null, "raman_active": false, "kinetic_energy": "Te 62%, La 38%", "motion": "stretches La–Te"}, {"frequency_cm-1": 124, "symmetry": "A1", "relative_intensity": null, "raman_active": true, "kinetic_energy": "Te 97%"}, {"frequency_cm-1": 130, "symmetry": "E (⊥ c)", "relative_intensity": 0, "raman_active": true, "kinetic_energy": "Te 64%, La 31%", "motion": "stretches La–Te"}, {"frequency_cm-1": 130, "symmetry": "A2", "relative_intensity": null, "raman_active": false, "kinetic_energy": "La 60%, Te 40%", "motion": "stretches La–Te"}, {"frequency_cm-1": 131, "symmetry": "B1", "relative_intensity": null, "raman_active": true, "kinetic_energy": "Te 94%", "motion": "stretches Sr–Te and La–Te"}, {"frequency_cm-1": 131, "symmetry": "B2 (∥ c)", "relative_intensity": 51, "raman_active": true, "kinetic_energy": "La 73%, Te 21%", "motion": "stretches La–Te"}, {"frequency_cm-1": 133, "symmetry": "E (⊥ c)", "relative_intensity": 17, "raman_active": true, "kinetic_energy": "Sr 65%, Te 18%, La 17%", "motion": "stretches Sr–Te"}, {"frequency_cm-1": 136, "symmetry": "E (⊥ c)", "relative_intensity": 26, "raman_active": true, "kinetic_energy": "Sr 48%, Te 28%, La 24%", "motion": "stretches Sr–Te"}]}, "structure": {"cell": {"a": 9.743, "c": 9.747}, "sites": [["Sr", "4a", 0, 0, 0], ["La", "8d", 0.3722, 0.25, 0.125], ["Te", "16e", 0.0759, 0.1741, 0.3049]], "relaxed_in": "r²SCAN+rVV10", "starting_structure": "a calculated one, made by putting other elements into a structure from the Materials Project or the Crystallography Open Database and relaxing it with the learned potential PET-OMat"}, "ground_state": {"method": "r²SCAN+rVV10", "program": "dft", "energy_above_hull_meV_per_atom": 0, "magnetic_order": "none"}, "notes_on_the_results": {"notes": ["The Born charges, as means over directions and each element's atoms, are 2.62 for Sr, 4.11 for La and −2.71 for Te. A line's dipole needn't follow from the mean Born charges, since their principal values run from −3.33 to −2.31 for Te."]}, "run_times": {"this_property": ["r²SCAN+rVV10 finite-difference Γ-point phonons with their ground state (14 atoms, 32 k-points): 5.5 min on 4 vCPUs (Intel Xeon 6975P-C).", "r²SCAN DFPT permittivity and Born charges with their ground state (14 atoms, 32 k-points, further k-points of its own for the field's response): 77 s on 4 vCPUs (Intel Xeon 6975P-C).", "Together these used 27 vCPU-minutes."]}}